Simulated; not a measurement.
{"formula": "NbWCr2", "space_group": "Fm-3m", "property": "magnetic ground state among collinear orders", "method": {"name": "r²SCAN", "program": "dft", "known_error": "On metals of V to Ni other than oxides and halides in our tests, it told rightly whether a magnet has a net moment or is an antiferromagnet in 82 of 96, made strong magnets' net moments 14% too large on average, and gave moments to 13 of 22 that have no magnetic order. Its competing phases and elements may have used any of our builds. Put on one zero, their energies agreed within 0.13 meV per atom in nine of ten, but about one magnetic run in fifty ended in another state."}, "notes": ["The moments are spins alone, and a site's is that within a sphere whose radius is about 0.4 of its atom's shortest bond.", "The values with spin–orbit coupling rest on a further run, with no atom moved and the spins started along c. All the others leave it out.", "Moments that are too large can reverse the polarisation's sign, as they do in iron.", "r²SCAN puts the magnetic metals Cr, Fe and Co too low in energy beside many of their compounds, so one that has been made can seem unstable, most of all where that element is among its competing phases.", "In our tests r²SCAN made most magnetic metals' net moments too large, a few by over half. A weak moment can be several times too large, and even a large one may not be real."], "caution": "Some of these results are doubtful; see the notes after them.", "structure": {"cell": {"a": 6.098}, "sites": [["Nb", "4a", 0, 0, 0], ["W", "4b", 0.5, 0.5, 0.5], ["Cr", "8c", 0.25, 0.25, 0.25]], "relaxed_in": "r²SCAN", "starting_structure": "a calculated one from the Alexandria database"}, "values": {"magnetic_order": "ferromagnetic", "kind_of_order_is_decided_in_this_method": false, "net_moment_μB_per_formula_unit": 0.63, "magnetisation_T": 0.13, "site_moments_μB": {"Nb": -0.21, "W": -0.27, "Cr": 0.61}, "spin_polarisation_at_fermi_level_percent": -2, "with_spin_orbit": {"sizes_of_spin_moments_μB": {"Nb": 0.21, "W": 0.26, "Cr": 0.6}, "net_spin_moment_μB_per_formula_unit": 0.62}, "without_it_on_the_same_k_points": {"sizes_of_spin_moments_μB": {"Nb": 0.22, "W": 0.27, "Cr": 0.62}, "net_spin_moment_μB_per_formula_unit": 0.63}, "list_of_orders": [{"order": "parallel spins", "energy_meV_per_magnetic_atom": 0}, {"order": "no moments", "energy_meV_per_magnetic_atom": 5.3}]}, "ground_state": {"method": "r²SCAN", "program": "dft", "energy_above_hull_meV_per_atom": 166}, "notes_on_the_results": {"notes": ["By their coarse meshes of k-points, the list's energies can be several meV off.", "The polarisation is averaged over about 0.1 eV, and is negative since it favours the minority spin.", "The magnetic order is undecided, since the lowest states are too close to rank with confidence. One of them has no moments, and the values are for another. The opposed moments on W are too small to count in the order's name, and over 0.5 μB they would make it ferrimagnetic. DFT often gives a metal weak moments that the real one lacks, so this one's may not be real.", "This is the lowest state found from 13 collinear starts. The list's distances and energies, per Cr, are from rougher runs with fewer k-points, on the structure relaxed from parallel spins. With the two compared states relaxed and with the full k-points, the best other state lies 2.3 meV per Cr higher."]}}